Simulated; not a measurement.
{"formula": "Cr3NiB3", "space_group": "Cmcm", "property": "altermagnetism and spin splitting", "method": {"name": "r²SCAN", "program": "dft", "known_error": "Its classing of a given order agreed with a second analysis for all 137 antiferromagnets in our tests, so it is as sure as the calculated order and structure."}, "notes": ["The remaining notes are on the crystal's structure and ground state.", "r²SCAN puts the magnetic metals Cr, Fe and Co too low in energy beside many of their compounds, so one that has been made can seem unstable, most of all where that element is among its competing phases.", "r²SCAN can give a metal moments that are too large, or that the real one lacks, and can choose the wrong order."], "values": {"is_altermagnet": false, "largest_spin_moment_within_a_sphere_μB": 1.41}, "structure": {"cell": {"a": 3.001, "b": 7.955, "c": 10.272}, "sites": [["Cr", "4c", 0, 0.0044, 0.25], ["Cr", "8f", 0, 0.2906, 0.1109], ["Ni", "4a", 0, 0, 0], ["B", "4c", 0, 0.7156, 0.25], ["B", "8f", 0, 0.4083, 0.6079]], "relaxed_in": "r²SCAN", "starting_structure": "a guess, made by putting other elements into another crystal's structure, and relaxing or resizing it with learned potentials"}, "ground_state": {"method": "r²SCAN", "program": "dft", "energy_above_hull_meV_per_atom": 34, "magnetic_order": "antiferromagnetic"}, "notes_on_the_results": {"notes": ["In the calculated order, spins are opposed in all of the Cr1–Cr2 pairs at 2.68 Å and in all of the Cr2–Cr2 pairs at 2.80 Å. An element's sites are numbered as they come in the structure. The real crystal's pattern can be another.", "It isn't an altermagnet, since an inversion takes one spin's atoms to the other's, which makes the two spins' bands the same at every k-point. None of the orders that were searched is one."]}}